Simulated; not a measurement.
{"formula": "TlCeBr4", "space_group": "C2/c", "property": "orbital make-up of the electronic states", "method": {"name": "r²SCAN+U (U = 1 eV on Ce), with Löwdin's projections of the states", "program": "dft", "known_error": "We haven't tested it with a U on an f shell, and without a U another choice of orbitals often changes a share by 10 to 60% of itself, and typically moves a centre by 0.1 eV, or by 0.3 for an early metal's d and 0.7 for a metal's p."}, "notes": ["The DFT code projects the states on free atoms' orbitals, made orthogonal by Löwdin's method, and our own script averages over energy, so counts and shares are approximate.", "A shell's centre is the mean energy of the middle 80% of its filled states, over all its element's atoms, and its marks are the means around their 10% and 90% points. Its count includes its share of the bonds, so a formally empty shell has one too.", "Energies are from the valence-band top, and states are counted down to −12 eV, or −17 for Tl 6s, Tl 6p, Ce 5d and Br 4p. A shell may have gaps between its marks, so its centre is a mean and needn't be a level. Weight in a distant band can pull a mark far out, and the centre too.", "The U lowers the filled states of the shell that it acts on and raises the empty ones, so these figures depend on its size.", "The shares of the highest filled and the lowest empty state are means over any states that are degenerate with them. Those within 0.3 eV can differ, since a flatter band nearby can outweigh that state.", "The rest of the states lies in shells that aren't named, such as most elements' outer s, or in no orbital, as between the atoms. Most metals' empty p shells aren't projected on, so their neighbours' counts and shares take in part of that weight.", "The d shell of Ce is wide enough to take in part of the neighbours' states, so its weight in the filled states can be too high.", "These states are calculated without spin–orbit coupling, which would split Br 4p, Ce 4f and Tl 6p.", "The remaining notes are on the crystal's structure and ground state.", "In our tests on UO₂, CeO₂ and CeF₃, the gap in r²SCAN+U was about 1 to 3 eV too narrow (against the measured gaps in Chen and Kaltsoyannis, J. Phys. Chem. C 126, 11426, 2022; Lukens et al., Chemical Science, 2023; and Itoh et al., Journal of Luminescence, 2009).", "r²SCAN+U can choose the wrong magnetic order, or give one to a crystal that really has none."], "caution": "The crystal's structure or ground state is in some doubt; see the notes after the results.", "structure": {"cell": {"a": 9.984, "b": 15.615, "c": 7.391, "beta": 127.32}, "sites": [["Tl", "4e", 0, 0.144, 0.25], ["Ce", "4e", 0, 0.5884, 0.25], ["Br", "8f", 0.1609, 0.2831, 0.6715], ["Br", "8f", 0.2266, 0.465, 0.2327]], "relaxed_in": "r²SCAN+U (U = 1 eV on Ce)", "starting_structure": "a calculated one from the Alexandria database"}, "values": {"filled_shells": {"Tl 6s": {"electrons_per_atom": 2.0, "centre_eV": -3.84, "lower_mark_eV": -4.8, "upper_mark_eV": -1.0}, "Tl 6p": {"electrons_per_atom": 0.7, "centre_eV": null, "lower_mark_eV": null, "upper_mark_eV": -1.5}, "Ce 5d": {"electrons_per_atom": 1.6, "centre_eV": null, "lower_mark_eV": null, "upper_mark_eV": -1.7}, "Ce 4f": {"electrons_per_atom": 1.2, "centre_eV": -0.13, "lower_mark_eV": -1.7, "upper_mark_eV": 0.0}, "Br 4p": {"electrons_per_atom": 5.4, "centre_eV": -2.16, "lower_mark_eV": -3.3, "upper_mark_eV": -1.2}}, "shares_within_0.3_eV_of_the_valence_band_top_percent": {"Ce 4f": 99, "Br 4p": 1}, "shares_within_0.3_eV_of_the_conduction_band_bottom_percent": {"Ce 4f": 96, "Br 4p": 2, "Ce 5d": 1, "the rest": 1}, "shares_of_the_highest_filled_state_percent": {"Ce 4f": 99, "Br 4p": 1}, "shares_of_the_lowest_empty_state_percent": {"Ce 4f": 97, "Ce 5d": 1, "Br 4p": 1}, "other_spins_edge_below_the_valence_band_top_eV": 0.72, "other_spins_edge_above_the_conduction_band_bottom_eV": 0.87, "top_and_bottom_have_opposite_spins": false}, "ground_state": {"method": "r²SCAN+U", "program": "dft", "energy_above_hull_meV_per_atom": 49, "magnetic_order": "ferromagnetic", "kind_of_order_is_decided_in_this_method": false}, "notes_on_the_results": {"notes": ["Part of Tl 6p lies far down, among the s bands, which pull its lower mark down to −14.1 eV, and can pull its centre too, which comes out at −4.24 eV, so neither is given as a value.", "Part of Ce 5d lies far down, among the s bands, which pull its lower mark down to −13.1 eV, and can pull its centre too, which comes out at −3.58 eV, so neither is given as a value.", "The remaining notes are on the crystal's structure and ground state.", "The magnetic order is undecided, since the lowest states are too close to rank with confidence.", "The electrons with a U may settle in several states, and this is the lowest that a search found in this cell."]}, "run_times": {"this_property": ["r²SCAN+U single point with density of states (12 atoms, 4×4×4 k-mesh, 9×9×9 k-mesh for the density of states, spin-polarised): 5.0 min on 16 vCPUs (Intel Xeon)."]}}